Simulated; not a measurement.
{"property": "XPS core-level shifts at a defect", "host": "α-Al₂O₃", "formula": "Al2O3", "space_group": "R-3c", "defect": "Hf on a site of Al next to Zn on a site of Al", "symbol": "Hf_Al–Zn_Al(0)", "charge": 0, "series": ["Core-level shifts of Hf in α-Al₂O₃", "Core-level shifts of Zn in α-Al₂O₃", "Core-level shifts of the host's atoms around a guest on a site of Al next to Zn on a site of Al in α-Al₂O₃"], "method": "Every value is calculated by DFT, and not measured, in the plane-wave PAW program VASP 6.6.1. The cell has 190 sites, on a lattice from r²SCAN in our DFT code, with one mean-value k-point, a cutoff of 410 eV, a finer grid for the density than usual and the PAW files Al_GW, Hf_sv_GW, O and Zn. The start is the lowest state of this charge in an earlier search of many sites, shapes and spins, in r²SCAN and HSE06. Its relaxation is in the meta-GGA r²SCAN, as a closed shell. That state's bonds, charges and core levels are used to choose at most three atoms, within 5.5 Å of the defect. On that structure, r²SCAN, the screened hybrid HSE06 and the GGA PBEsol give each one's binding energy as the difference of two total energies (ΔSCF), without and with a whole core hole. Its electron leaves the cell, the valence electrons relax, and the atoms and the other core electrons are held. The hole has no spin, and there is no spin–orbit coupling. Such an energy holds a constant of the PAW file, so only its shift is given, from a reference in the same supercell. Our own code aligns each cell with the perfect one by its far atoms' core levels, and takes out the potential of a charged defect's images, as Kumagai and Oba's point charges (Phys. Rev. B 89, 195205) in the crystal's calculated static permittivity. Bader charges are from critic2, with the smooth valence density summed in the whole density's basins, so they can differ from all-electron ones. The warm-ups start from neutral atoms' density, which in a charged cell draws a harmless warning from VASP's mixer (BRMIX).", "definitions": "A positive shift is to a higher binding energy. It's that between two peaks of one sample, with one Fermi level, in the limit of few defects. A defect that moves the Fermi level also moves all the peaks together, which isn't counted. A charged defect's own potential is counted, with no screening by free carriers or by a nearby defect of the other sign. The initial-state part is from the Kohn–Sham core level in the ground state, and the screening part is the rest, which is negative where the electrons screen the hole better than at the reference. The final state is the one that an SCF with a closed shell reached, and there are no satellites, widths or intensities. Few atoms lie beside a dilute defect, so a shift doesn't show that its peak could be seen. A small v is a vacancy.", "lab_check": "This method missed its lab check, whose mark was a mean miss of 25%. On 36 shifts of a host's atom with one or two known bonds changed, r²SCAN's mean miss was 0.63 eV, or 56% of the measured shifts' mean size (59% in HSE06 and 52% in PBEsol). Of the 34 that were measured at 0.3 eV or more, it gave 33 the right sign and 1 almost no shift, but it gave the smaller shift of Si–H in silicon the wrong sign. All are lines of O, C, Si, Ge or As, so no metal's line was checked, and none was measured at a lone defect in a bulk crystal. They are of the same bond at a surface, at an interface or in a film, where its strain, screening and charge differ. Our shift was too large in 13 of the 14 where our defect was charged (mostly O–H), and too small in 15 of the 22 where it was neutral. On 6 shifts between two forms of a guest, mostly in heavily doped or implanted samples, r²SCAN's mean miss was 2.55 eV (89%), with every sign right. Most of that miss is from two shifts in SiO₂ between forms of opposite charge, which it made about 2.5 times too large.", "known_error": "In our tests in r²SCAN, a cell about twice as large moved 35 shifts at 16 charged defects by a mean 0.02 eV (1.5% of their mean size) and at most 0.08, and 12 shifts at 6 neutral ones by a mean 0.04 eV (6%) and at most 0.15, at a deep defect in silicon. A cutoff of 600 eV with harder PAW files for the light elements moved 20 shifts by a mean 0.01 eV (0.7%). Like atoms' core levels in the perfect cells differ by up to 0.04 eV, and mostly by under 0.01, so a shift of under 0.1 eV means little. Searching 61 defects again, with three times the random moves, found a lower state at 7 of their 183 stable charges (4%).", "notes": ["In our tests on a few gas molecules, this PAW file for Hf, with its frozen core, made Hf 4f shifts from the HfO₂ molecule's line about 0.3 eV (19%) larger than all-electron ΔSCF's in PySCF."], "lines": [{"line": "Hf 4f", "atom": "Hf1", "which": "the defect's own Hf", "neighbours_in_r²SCAN": "6 O at 2.02 to 2.05 Å", "Bader_charge_in_r²SCAN_e": 2.62, "against": "the line of Hf_Al(+1) in the same crystal", "shift_eV": {"r²SCAN": -0.74, "HSE06": -0.73, "PBEsol": -0.73}, "agreement_between_methods": "The three methods agree on the sign. They span 0.01 eV, or 1% of their mean size.", "parts_in_r²SCAN_eV": {"initial_state": -0.75, "screening": 0.01}, "alignment_and_images_included_in_r²SCAN_eV": -0.38, "reference_sites_in_r²SCAN": [{"neighbours": "6 O at 1.97 to 2.12 Å", "Bader_charge_e": 2.61}]}, {"line": "Zn 2p", "atom": "Zn2", "which": "the defect's own Zn", "neighbours_in_r²SCAN": "6 O at 1.90 to 2.31 Å", "Bader_charge_in_r²SCAN_e": 1.33, "against": "the line of Zn_Al(-1) in the same crystal", "shift_eV": {"r²SCAN": 0.74, "HSE06": 0.73, "PBEsol": 0.71}, "agreement_between_methods": "The three methods agree on the sign. They span 0.03 eV, or 4% of their mean size.", "parts_in_r²SCAN_eV": {"initial_state": 0.86, "screening": -0.12}, "alignment_and_images_included_in_r²SCAN_eV": 0.42, "reference_sites_in_r²SCAN": [{"neighbours": "6 O at 1.94 to 2.19 Å", "Bader_charge_e": 1.35}]}, {"line": "O 1s", "atom": "O10", "which": "the O whose bonds the defect changes most, or one of several such, which is on or near a site of its own, 2.0 Å from the nearest part of the defect", "neighbours_in_r²SCAN": "2 Al at 1.84 Å, 1 Hf at 2.05 Å and 1 Zn at 2.31 Å", "Bader_charge_in_r²SCAN_e": -1.53, "against": "the line of O in the perfect crystal", "shift_eV": {"r²SCAN": -0.4, "HSE06": -0.37, "PBEsol": -0.4}, "agreement_between_methods": "The three methods agree on the sign. They span 0.03 eV, or 8% of their mean size.", "parts_in_r²SCAN_eV": {"initial_state": -0.08, "screening": -0.32}, "alignment_and_images_included_in_r²SCAN_eV": 0.05, "reference_sites_in_r²SCAN": [{"neighbours": "4 Al at 1.86 to 1.97 Å", "Bader_charge_e": -1.68}]}], "structure_in_r²SCAN": {"shape": "One Hf lies on a 6-fold site of Al, with 6 O at 2.02 to 2.05 Å. One Zn lies 0.32 Å from a 6-fold site of Al, with 6 O at 1.90 to 2.31 Å. Those two atoms are 2.92 Å apart.", "largest_force_eV_per_Å": 0.02, "nearest_and_most_shifted_atoms": {"columns": "atom, x, y and z (Å from the defect's middle), Bader charge (e), and initial-state shift (eV; Al 2p, Hf 4f, O 1s and Zn 2p) from its own site in the perfect crystal, or for one of the defect's own atoms from its reference", "rows": ["Hf1 0.000 0.000 1.461 +2.62 -0.75", "Zn2 0.000 0.000 -1.461 +1.33 +0.86", "O3 -0.796 -1.637 -2.021 -1.58 -0.20", "O4 -1.020 1.509 -2.021 -1.58 -0.20", "O5 1.816 0.130 -2.021 -1.58 -0.21", "O6 1.788 -0.113 2.400 -1.57 +0.30", "O7 -0.992 -1.490 2.400 -1.57 +0.30", "O8 -0.795 1.605 2.400 -1.57 +0.30", "O9 -1.609 -0.031 0.192 -1.53 -0.08", "O10 0.777 1.410 0.192 -1.53 -0.08", "O11 0.832 -1.378 0.192 -1.53 -0.08", "Al12 0.000 -2.762 -0.684 +2.52 -0.08", "Al13 -2.392 1.382 -0.684 +2.52 -0.08", "Al14 2.393 1.382 -0.684 +2.52 -0.08", "Al15 2.474 -1.430 1.018 +2.52 +0.03", "Al16 0.002 2.858 1.018 +2.52 +0.03", "O17 -0.729 -4.062 -1.977 -1.68 -0.15", "O18 -3.154 2.664 -1.977 -1.68 -0.15"]}, "references": {"Hf_Al(+1)": "One Hf lies on a 6-fold site of Al, with 6 O at 1.97 to 2.12 Å.", "Zn_Al(-1)": "One Zn lies on a 6-fold site of Al, with 6 O at 1.94 to 2.19 Å."}, "primitive_cell_Å": ["-4.7596 0.0000 0.0000", "2.3798 -4.1219 0.0000", "-2.3798 1.3740 4.3321"], "supercell_matrix": [[-2, -3, -1], [0, 2, -1], [3, 0, -1]], "nearest_image_Å": 12.7}, "run_times": ["r²SCAN relaxation in VASP, with core levels and a triplet's single point, 3 runs (190 atoms): 551 to 830 s each on 16 vCPUs (AMD EPYC).", "r²SCAN relaxation of the perfect cell in VASP, with core levels (190 atoms): 185 s on 16 vCPUs (Intel Xeon).", "r²SCAN single point in VASP, and its Bader charges in critic2, 4 runs (190 atoms): 304 to 443 s each on 16 vCPUs (AMD EPYC).", "r²SCAN single points without a core hole and with each, in VASP, from a semilocal warm-up, 4 runs (190 atoms): 408 to 629 s each on 16 vCPUs (AMD EPYC, Intel Xeon).", "HSE06 single point without a core hole, in VASP, from a semilocal warm-up, 4 runs (190 atoms): 898 to 1,261 s each on 16 vCPUs (AMD EPYC, Intel Xeon).", "HSE06 single point with a core hole, in VASP, from a semilocal warm-up, 6 runs (190 atoms): 1,186 to 1,859 s each on 16 vCPUs (AMD EPYC, Intel Xeon).", "PBEsol single points without a core hole and with each, in VASP, from a semilocal warm-up, 4 runs (190 atoms): 217 to 574 s each on 16 vCPUs (AMD EPYC, Intel Xeon).", "PBEsol single point without a core hole, in VASP, from a semilocal warm-up (190 atoms): 137 s on 16 vCPUs (AMD EPYC)."]}